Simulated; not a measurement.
{"formula": "ZnCr2S4", "space_group": "Fd-3m", "property": "the electronic and static permittivities, Born charges and optical vibrations at Γ", "method": {"name": "the dielectric response, starting from the crystal as relaxed in revPBE", "program": "our DFT code", "run_in": "revPBE", "as_run": ["Our DFT code calculated the response to a field and the vibrations at Γ by perturbation theory in revPBE, for the relaxed crystal, in its magnetic order and averaged over that order's domains. The k-mesh may be coarse for the vibrations. It wasn't refined further, since a small error in their forces would change the static permittivity by under 4%."], "by_quantity": ["birefringence: revPBE, of the electrons alone, at long wavelengths; in size", "refractive index: revPBE, of the electrons alone, at long wavelengths"], "in_general": "Perturbation theory gives the electronic permittivity and, except in most magnets, the Born charges. Where it can't take the ground state's functional, another stands in. Harmonic vibrations give the ions' part. Against measurements, r²SCAN's electronic permittivity was typically 5% off (HSE06's 2%), at worst 31% high or 66% low, and the top frequency 3%. Across 120 crystals, r²SCAN's static permittivity was typically 4% off below 20, and 21% above. Our DFT code gives the electrons' response and force constants. A repeat uses VASP. Our own scripts take slopes where runs give only forces or Berry phases, impose symmetry and sum rules, find the modes, and apply Gonze and Lee's formulas.", "caveats": ["In our tests r²SCAN's ε∞ was 7% above measurement in GaAs, but 29% in Cu₂O, whose band edge has d states."]}, "caution": "Some of these results are doubtful; see the notes after them.", "structure": {"origin_choice": 2, "cell": {"a": 10.097}, "sites": [["Zn", "8a", 0.125, 0.125, 0.125], ["Cr", "16d", 0.5, 0.5, 0.5], ["S", "32e", 0.2604, 0.2604, 0.2604]], "relaxed_in": "revPBE", "starting_structure": "a measured one from the Crystallography Open Database"}, "values": {"electronic_permittivity": 10.05, "static_permittivity": 13.1, "refractive_index": 3.17, "birefringence": 0, "lowest_optical_vibration_at_Γ_in_cm⁻¹": 114, "highest_vibration_at_Γ_without_the_longitudinal_shift_in_cm⁻¹": 360, "highest_vibration_at_Γ_with_the_longitudinal_shift_in_cm⁻¹": 363}, "notes_on_the_results": {"notes": ["Our DFT code calculated the response to a field and the vibrations at Γ by perturbation theory in revPBE, for the relaxed crystal, in its magnetic order and averaged over that order's domains. The k-mesh may be coarse for the vibrations. It wasn't refined further, since a small error in their forces would change the static permittivity by under 4%.", "Electronic permittivity ε∞, with the ions held: 10.05. Well below the gap and above the vibrations, the mean gives a refractive index of 3.170. In revPBE, whose gaps are usually too narrow, the least direct gap is only 1.12 eV, so the index and the figures that follow from it may be too large. In our tests r²SCAN's ε∞ was 7% above measurement in GaAs, but 29% in Cu₂O, whose band edge has d states.", "Born charges in e, as means over directions: Zn +2.29, Cr +2.15 (principal values +1.44, +1.44 and +3.57), S −1.65.", "Static permittivity, with the ions free and the cell held: 13.1. Of the 3.01 that the ions add to the mean, 1.80 comes from the vibration at 310 cm⁻¹ (kinetic energy 51% Cr and 49% S), 0.47 from that at 114 cm⁻¹ (50% Zn, 27% Cr and 23% S) and 0.37 from that at 350 cm⁻¹ (62% S and 37% Cr). The polar vibrations' mean frequency, weighted by what each adds and taken over inverse squares, is 215 cm⁻¹.", "Optical vibrations at Γ, without the longitudinal shift, in cm⁻¹: 114* (×3), 124 (×3), 134 (×3), 191 (×2), 227* (×3), 231 (×3), 243 (×2), 266, 273 (×3), 286 (×3), 289 (×2), 310* (×3), 322 (×3), 350* (×3), 352, 360. Those marked * are infrared-active. The lowest one's kinetic energy is 50% Zn, 27% Cr and 23% S, and the highest one's 100% S. With the field that a long polar wave brings, the highest frequency in any direction is 363 cm⁻¹, and that vibration's kinetic energy is 60% S and 37% Cr."], "on_the_method": {"caveats": ["In revPBE, whose gaps are usually too narrow, the least direct gap is only 1.12 eV, so the index and the figures that follow from it may be too large."]}}, "run_times": {"this_calculation": ["Our DFT code, revPBE DFPT Γ-point phonons, permittivity and Born charges with their ground state (28 atoms, 75 k-points, 384-point k-mesh for the field's response in a reduced basis, spin-polarised): 28 min on 32 vCPUs (AMD EPYC)."]}}